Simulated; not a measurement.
{"film": "amorphous In–Ga–Zn oxide (In:Ga:Zn = 2:1:2)", "defect": "one added H", "method": "Plane-wave PAW DFT in VASP 6.6.1, with the potentials In_d, Ga_d_GW, Zn, O and H, at 450 eV, in a periodic amorphous cell of about 72 metal atoms, made self-consistent at the one k-point (¼, ¼, ¼). Each run begins with a rough one in PBEsol, which in a charged cell gives a BRMIX warning, as it starts from neutral atoms. Every run is a single point at a structure that r²SCAN relaxed in our DFT code, in a cell that a learned potential had quenched. A defect's structure is a minimum from a search about one site. It needn't be the lowest there, nor its charge the stable one. The cell has one defect for about 100 O, and a uniform background cancels any charge. Its O are matched to the perfect film's by the least movement, which also names any vacant site, and a distance from the defect is from the nearest of that site and its H. r²SCAN and LAK are meta-GGAs, and HSE06 is a screened hybrid. A shift is a core electron's binding energy, as XPS sees it, less its element's mean in the perfect cell. An initial-state shift has no hole, and is that of the depth of r²SCAN's 1s level, for the metals too. A shift with the hole comes from the cost in total energy of taking an electron from one atom's O 1s, In 3d, Ga 2p or Zn 2p shell and out of the cell, while the valence electrons relax, without spin, and the atoms and the other core electrons are held. That cost less the 1s level's depth is set against its mean over eight O, or two atoms of that metal, drawn at random from the perfect cell, and the difference is added to the initial-state shift. A defect's cell is aligned with the perfect one on the levels of the half of the atoms that lie furthest from the defect. The atoms described are any hydroxyl's O, the nearest metal to any H on metal and, where electrons are trapped, the nearby metal or pair of metals whose spheres gain most s electrons in r²SCAN. Beside an H, those must also match the metals that hold the electrons in our DFT code. If that leaves no O or no metal, the most changed one is added, which is that within 4 Å whose 1s level the defect moves most, up or down. In, Ga and Zn count as bonded to O within 2.65, 2.35 and 2.5 Å, and to H within 2.45, 2.2 and 2.25, and H to O within 1.3.", "film's_making": "The film is modelled by 7 cubic, periodic and stoichiometric cells of 161 atoms, with no surface and no hydrogen of their own. A learned potential cooled each from a melt, at 10 K/ps from 1,900 to 700 K, at no pressure. 1 more of this film's cells was dropped for beginning to crystallise. r²SCAN relaxed the cells to zero pressure, though a cube keeps a shear stress of about 1 GPa, and aged them: it put a vacancy (neutral, and +2) or a proton at each O, or a hydride beside each metal atom, relaxed, undid that and relaxed again, and kept any form that was over 0.04 eV lower with no O–O or metal–metal bond. A wider search can still find lower ones. A sputtered or ALD film isn't made so, and its structure may differ.", "known_errors": "An initial-state shift can have the wrong sign beside a defect: in our first 450 or so defects, r²SCAN's hole added 0.4 to 1.0 eV at a hydroxyl, and took 0.3 to 1.0 eV from a metal with trapped electrons, 0.2 ± 0.1 from a hydride's metal and 0.1 ± 0.2 from an O beside a vacancy. Beside a charged defect that was alone, with no free carriers, the shifts would be roughly 0.2 eV higher for each positive charge and lower for each negative one, which can be 100% of them, and that isn't added. The few drawn atoms leave the zero of the shifts with a hole unsure by about 0.04 eV, or 8% of a shift of 0.5 eV. In five defects' cells, a cutoff of 600 eV or four k-points moved r²SCAN's shifts by at most 0.01 eV, or 2% of their mean size. Between gases, such shifts were within about 5% of those of PySCF with all electrons, though each metal had only two or three gases. No larger cell was tried, and no second code has repeated a film.", "lab_check": "Against hydroxyls' measured O 1s shifts in eight crystalline hydroxides and oxyhydroxides, r²SCAN's were 14% (0.16 eV) off on average, mostly too small, which passes our bar of 25%. LAK's and HSE06's were 12% off. In amorphous InGaZnO₄, ZnGa₂O₄ and ZnAl₂O₄, seven separations of O 1s from a metal's line, less the same in that metal's own oxide, were 92% (0.23 eV) off in r²SCAN, which misses that bar, though the sources themselves scatter by 0.1 to 0.3 eV. The shifts of metal–metal bonds in GaSe and InSe had the right sign and were 33% too small, but are too few for a test. No shift at a vacancy or a hydride was checked.", "series": "XPS shifts: added H atoms in amorphous In–Ga–Zn oxide (In:Ga:Zn = 2:1:2)", "cell": {"name": "cell 1, site 81", "atoms_with_no_defect": "In28 Ga14 Zn28 O91", "side_Å": 12.74, "film's_density_g/cm³": 6.03}, "charge": "−1", "hydrogen_is": "a hydroxyl", "atoms_within_4_Å_of_the_defect_or_described_below,_by_their_numbers_in_this_cell,_xyz_in_Å": "H 161: 0.00 0.00 0.00; O 148: 0.59 0.06 0.81; O 100: -1.20 -0.08 -1.01; Zn 69: -0.79 -1.01 1.89; Ga 36: -0.19 0.78 -2.32; Ga 31: 2.36 -0.53 0.41; Zn 48: -0.22 1.89 1.82; Zn 67: -2.63 0.89 -0.05; O 154: 0.69 2.24 -1.49; O 114: -1.47 2.51 0.18; O 138: 2.04 -2.01 -0.60; O 97: -2.27 -1.70 0.92; In 6: -2.09 -2.02 -1.18; O 81: -1.16 0.55 2.98; O 116: 1.17 -0.38 -3.03; O 156: 3.36 0.78 -0.39; O 108: 1.64 2.28 2.29; Zn 55: 2.60 2.27 -1.34; Ga 29: -0.57 3.51 -1.05; Ga 41: 2.02 -2.00 -2.43; O 153: 0.17 -2.29 2.97; O 129: 3.03 -1.12 2.00; O 140: -0.97 -2.40 -2.86; In 0: -1.40 2.29 -4.04", "about_this_form": ["Its H is bonded as at charge +1, and metals nearby trap the two further electrons. Except in Ga-rich films with no In, such forms nearly always lie over their site's form at +1 in HSE06, even with the Fermi level at the conduction edge."], "atoms": [{"line": "O 1s of atom 148", "is": "a hydroxyl's O", "neighbours_(and_how_many_O_each_metal_has)": "Ga at 1.90 Å (4 O), Zn at 2.06 Å (4 O), Zn at 2.24 Å (5 O); H at 1.008 Å", "from_the_defect_Å": 1.01, "in_the_perfect_film": "Ga at 1.88 Å (4 O), Ga at 1.89 Å (4 O), Zn at 1.99 Å (4 O)", "moved_from_there_Å": 0.53, "initial-state_shift_in_r²SCAN_eV": 0.71, "of_which_the_change_from_the_perfect_film_eV": 0.3, "shift_with_the_hole_eV": {"r²SCAN": 1.33, "LAK": 1.42, "HSE06": 1.35}}, {"line": "In 3d of atom 0", "is": "a metal with a share of the trapped electrons", "neighbours": "O at 2.16, 2.26, 2.28, 2.34 and 2.65 Å; nearest metal Ga at 2.59 Å", "from_the_defect_Å": 4.85, "in_the_perfect_film": "O at 2.09, 2.11, 2.16, 2.18 and 2.27 Å; nearest metal Ga at 3.02 Å", "moved_from_there_Å": 0.12, "s_electrons_gained_in_r²SCAN": 0.12, "initial-state_shift_in_r²SCAN_eV": 0.37, "of_which_the_change_from_the_perfect_film_eV": -0.14, "shift_with_the_hole_eV": {"r²SCAN": -0.14, "LAK": -0.11, "HSE06": -0.19}}, {"line": "Ga 2p of atom 36", "is": "a metal with a share of the trapped electrons", "neighbours": "O at 1.86, 1.90 and 1.92 Å; nearest metal In at 2.59 Å", "from_the_defect_Å": 2.45, "in_the_perfect_film": "O at 1.82, 1.88, 1.88 and 1.88 Å; nearest metal Ga at 3.06 Å", "moved_from_there_Å": 1.03, "s_electrons_gained_in_r²SCAN": 0.1, "initial-state_shift_in_r²SCAN_eV": 0.34, "of_which_the_change_from_the_perfect_film_eV": 0.14, "shift_with_the_hole_eV": {"r²SCAN": -0.21, "LAK": -0.25, "HSE06": -0.25}}], "other_atoms_within_4_Å": {"columns": "the atom (and its neighbours), its distance from the defect in Å, its initial-state shift in r²SCAN, and the change in that from the perfect film, in eV", "rows": ["O 100 (InGaZn) 1.57 0.10 0.16", "Zn 69 (4 O) 2.28 -0.02 -0.05", "Ga 31 (4 O) 2.45 0.01 0.19", "Zn 48 (5 O, was 4 O) 2.63 -0.01 -0.21", "Zn 67 (4 O) 2.77 0.05 0.11", "O 154 (Ga2Zn) 2.78 0.06 -0.37", "O 114 (GaZn3) 2.91 0.04 -0.20", "O 138 (Ga2Zn) 2.93 -0.03 0.14", "O 97 (In2Zn) 2.98 -0.16 -0.17", "In 6 (5 O) 3.13 -0.41 0.10", "O 81 (InGaZn2) 3.24 -0.11 -0.31", "O 116 (In2Ga2, was InGa2) 3.27 0.48 0.09", "O 156 (InGaZn) 3.47 0.20 0.13", "O 108 (Ga2Zn) 3.62 0.02 -0.22", "Zn 55 (4 O) 3.71 -0.10 -0.09", "Ga 29 (4 O) 3.71 0.12 -0.18", "Ga 41 (4 O) 3.74 0.15 0.23", "O 153 (InGaZn) 3.75 0.30 -0.11", "O 129 (Ga2Zn) 3.80 0.09 0.03", "O 140 (In2Zn) 3.86 -0.49 0.01"]}, "initial-state_shifts_in_r²SCAN_of_the_cell's_90_O_other_than_a_hydroxyl's": {"mean_change_from_the_perfect_film_of_the_12_within_4_Å_eV": -0.07, "greatest_eV": {"here": 1.11, "at_the_same_sites_in_the_perfect_film": 1.14}, "number_over_+0.8_eV": {"here": 1, "at_the_same_sites_in_the_perfect_film": 1}}, "rough_addition_to_the_shifts_beside_the_defect_if_it_were_alone,_with_no_background_or_free_carriers,_as_a_point_charge_in_the_film's_calculated_static_permittivity_eV": -0.2, "mean_seconds_for_one_hole_on_16_vCPUs,_with_the_last_two_starting_from_r²SCAN's_orbitals": {"the start in PBEsol": 261, "r²SCAN": 410, "LAK": 536, "HSE06": 2650}, "run_times": ["r²SCAN ground state, with core levels and field gradients, in VASP, 2 runs (161 to 162 atoms): 555 to 562 s each on 16 vCPUs (Intel Xeon).", "single points with a core hole in r²SCAN, then LAK, then HSE06, in VASP, 3 runs (162 atoms): 3,738 to 4,001 s each on 16 vCPUs (AMD EPYC, Intel Xeon).", "LAK ground state, with core levels and field gradients, in VASP (162 atoms): 744 s on 16 vCPUs (Intel Xeon).", "HSE06 ground state, with core levels and field gradients, in VASP (162 atoms): 2,635 s on 16 vCPUs (Intel Xeon)."]}